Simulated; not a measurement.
{"formula": "U2Pu3O10", "space_group": "C2/m", "property": "band gap", "method": {"name": "HSE06, without phonons or spin–orbit coupling", "program": "dft", "known_error": "In our tests on four magnetic dioxides of actinides, HSE06 missed the measured gap by 0.3 eV on average."}, "notes": ["The least direct gap is taken within one spin.", "HSE06's band edges were sought on its k-mesh, at points where the ground state's bands lie at or near their edges, and where its own levels pointed to a narrower gap. So a place that symmetry doesn't fix is usually taken from those bands, and is only rough.", "Spin–orbit coupling, which is left out, splits a partly filled f shell, and may change this gap markedly.", "Coordinates of k are in the reciprocal axes of the conventional cell.", "The remaining notes are on the crystal's structure and ground state.", "A partly filled 5f shell has several states in r²SCAN, and a calculation can end in one that is up to 0.1 eV per atom above the lowest, with another gap and another ranking of the magnetic orders.", "The ground state's moments on uranium and plutonium are the spins alone, without the orbital moments that spin–orbit coupling brings. The real moments on uranium and plutonium, and their order, may be quite different, or they may vanish.", "An order of f orbitals can distort a crystal far more here than it really does.", "r²SCAN puts the filled 5f levels of plutonium too high and the empty ones too low, so the real gap may be much wider than r²SCAN's, as it was by 1.5 to 2 eV in our tests of three dioxides.", "r²SCAN+U can choose the wrong magnetic order, or give one to a crystal that really has none."], "caution": "The crystal's structure or ground state is in some doubt; see the notes after the results.", "structure": {"cell": {"a": 12.137, "b": 5.427, "c": 8.591, "beta": 134.97}, "sites": [["U", "4i", 0.1998, 0, 0.7989], ["Pu", "2a", 0, 0, 0], ["Pu", "4i", 0.3995, 0, 0.6002], ["O", "4h", 0, 0.2477, 0.5], ["O", "8j", 0.1005, 0.25, 0.9005], ["O", "8j", 0.2007, 0.2493, 0.3002]], "relaxed_in": "r²SCAN+U (U = 1 eV on uranium)", "starting_structure": "a guess, made by putting other elements into another crystal's structure, and relaxing or resizing it with learned potentials"}, "values": {"band_gap_eV": 0.8, "gap_type": "indirect", "valence_top_at": "zone-boundary point k = (1, 0, −1)", "conduction_bottom_at": "zone-boundary point k = (0.5, 0.5, 0)", "least_direct_gap_eV": 0.91, "least_direct_gap_at": "near k = (0.22, 0.45, 0.18)", "band_gap_with_spin_orbit_eV": null, "sizes_of_the_largest_moments_within_atomic_spheres_μB": {"Pu": 3.72, "U": 1.65}}, "ground_state": {"method": "r²SCAN+U", "program": "dft", "energy_above_hull_meV_per_atom": 1, "band_gap_eV": 0.06, "band_gap_with_spin_orbit_eV": 0.06, "magnetic_order": "ferromagnetic"}, "notes_on_the_results": {"notes": ["Both edges belong to the majority spin.", "HSE06 with spin–orbit coupling isn't set up here for magnets. The change that the coupling makes in r²SCAN+U would leave a gap of 0.80 eV, but what it does to this partly filled shell there needn't hold in HSE06.", "The remaining notes are on the crystal's structure and ground state.", "An order of the f orbitals strains the crystal by up to 1.0% and shifts atoms by up to 0.07 Å, which is averaged out in the structure that is given."]}, "run_times": {"this_property": ["HSE06 single point with band energies, 4 runs (15 atoms, 36 k-points, spin-polarised): from 8.9 min (bands at 8 k-points) to 29 min (bands at 17 k-points) on 16 vCPUs, summing to 89 min.", "PBEsol+U single point, with its SCF unconverged (15 atoms, 3×3×3 k-mesh, spin-polarised): 15 min on 4 vCPUs (Intel Xeon).", "PBEsol+U single point, 2 runs (15 atoms, 3×3×3 k-mesh, spin-polarised): 33 s to 9.6 min each on 4 vCPUs (Intel Xeon).", "PBEsol+U search for the lowest filling of the orbitals (15 atoms, 3×3×3 k-mesh, spin-polarised, light settings): 4.4 min on 4 vCPUs (Intel Xeon).", "Together these used 26 vCPU-hours."]}}